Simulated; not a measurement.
{"formula": "PdCuSn", "space_group": "I4mm", "property": "plasma frequency and Fermi velocity", "method": {"name": "r²SCAN", "program": "The DFT code and BoltzTraP2 26.3.1", "known_error": "In our tests on 28 metals, its plasma frequencies missed the measured ones by 13% in the median and were mostly too high, most of all in the magnets Fe and FeSn, at 1.7 and 2.6 times the measured."}, "notes": ["BoltzTraP2 interpolated the bands from 387 irreducible k-points. The sums over the Fermi surface are at 300 K, without spin–orbit coupling. The plasma frequency is Drude's, unscreened. All electrons are taken to have one mean free path λ, which isn't calculated. Correlations that make electrons heavier are left out."], "structure": {"cell": {"a": 3.412, "c": 8.282}, "sites": [["Pd", "2a", 0, 0, 0], ["Cu", "2a", 0, 0, 0.3421], ["Sn", "2a", 0, 0, 0.6702]], "relaxed_in": "r²SCAN", "starting_structure": "a calculated one from the Alexandria database"}, "values": {"plasma_frequency_eV": 7.16, "rms_fermi_velocity_1e5_m_per_s": 10.6, "resistivity_times_mean_free_path_1e-16_ohm_m2": 10.3, "lowest_plasma_frequency_eV": 7.06, "highest_plasma_frequency_eV": 7.21, "resistivity_times_mean_free_path_along_best_axis_1e-16_ohm_m2": 10.2, "resistivity_times_mean_free_path_along_worst_axis_1e-16_ohm_m2": 10.5}, "ground_state": {"method": "r²SCAN", "program": "dft", "energy_above_hull_meV_per_atom": 113, "magnetic_order": "none"}, "notes_on_the_results": {"notes": ["The plasma frequency is 7.21 eV in the ab plane and 7.06 along c, with a root mean square of 7.16. On their own k-mesh, these sums have 0.28 states per eV and atom at the Fermi level.", "The resistivity times λ is 10.2 × 10⁻¹⁶ Ω m² in the ab plane and 10.5 along c, with a harmonic mean of 10.3."]}, "run_times": {"this_property": ["r²SCAN single point with band energies, 3 runs (3 atoms, 864 k-points): from 13 s (bands at 153 k-points) to 22 s (bands at 387 k-points) on 4 vCPUs (Intel Xeon), summing to 52 s.", "BoltzTraP2, band interpolation and Boltzmann transport, 2 runs (3 atoms, 3 bands): 6 s (153 irreducible k-points) and 8 s (387 irreducible k-points) on 4 vCPUs (AMD EPYC).", "Together these used 4.4 vCPU-minutes."]}}